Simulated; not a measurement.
{"formula": "Hf3Zn3C", "space_group": "Fd-3m", "property": "plasma frequency and Fermi velocity", "method": {"name": "r²SCAN", "program": "The DFT code and BoltzTraP2 26.3.1", "known_error": "In our tests on 28 metals, its plasma frequencies missed the measured ones by 13% in the median and were mostly too high, most of all in the magnets Fe and FeSn, at 1.7 and 2.6 times the measured."}, "notes": ["BoltzTraP2 interpolated the bands from 897 irreducible k-points. The sums over the Fermi surface are at 300 K, without spin–orbit coupling. The plasma frequency is Drude's, unscreened. All electrons are taken to have one mean free path λ, which isn't calculated. Correlations that make electrons heavier are left out."], "values": {"plasma_frequency_eV": 1.92, "rms_fermi_velocity_1e5_m_per_s": 1.93, "resistivity_times_mean_free_path_1e-16_ohm_m2": 28.9}, "structure": {"origin_choice": 2, "cell": {"a": 12.036}, "sites": [["Hf", "48f", 0.4354, 0.125, 0.125], ["Zn", "16c", 0, 0, 0], ["Zn", "32e", 0.206, 0.206, 0.206], ["C", "16d", 0.5, 0.5, 0.5]], "relaxed_in": "r²SCAN", "starting_structure": "a calculated one from the Materials Project"}, "ground_state": {"method": "r²SCAN", "program": "dft", "energy_above_hull_meV_per_atom": 0, "magnetic_order": "none"}, "notes_on_the_results": {"notes": ["On their own k-mesh, these sums have 0.59 states per eV and atom at the Fermi level."]}, "run_times": {"this_property": ["r²SCAN single point with band energies, 11 runs (28 atoms, 5×5×5 k-mesh): from 11 s (bands at 16 k-points) to 2.6 min (bands at 897 k-points) on 16 vCPUs (AMD EPYC), summing to 14 min.", "BoltzTraP2, band interpolation and Boltzmann transport, 6 runs (28 atoms, 9 bands): from 4 s (16 irreducible k-points) to 25 s (897 irreducible k-points) on 4 vCPUs (AMD EPYC), summing to 48 s.", "Together these used 3.8 vCPU-hours."]}}